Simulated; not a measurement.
{"formula": "HfCoCuAl", "space_group": "F-43m", "property": "magnetocrystalline anisotropy and orbital moments", "method": {"name": "r²SCAN with spin–orbit coupling, in the projected form, by second variation, summed by tetrahedra", "program": "dft", "known_error": "On 20 ferromagnetic metals in our tests, given their measured structures and orders, it had the measured easy direction for 16 and the anisotropy constant within a factor of two for 10, but another order can reverse its sign. r²SCAN has no unique form for spins that can tilt. On 60 random magnets with small cells, in the DFT code but with smearing, older PAW data and coarser k-meshes, the spin–orbit part in its multicollinear form, which we trust less, differed from the projected form's by a median of 21%, and had the other sign for 6. In the projected form, second variation came within 10% of self-consistent runs for 56 of the 58 of those that had both."}, "notes": ["In the calculated order, spins are opposed in half of the Co–Co pairs at 4.32 Å and in all at 6.12 Å. The real crystal's pattern can be another.", "With so heavy an element, second variation can be a third off a self-consistent result.", "The anisotropy is for 0 K, and includes the dipolar energy. We haven't tested the orbital moments against measurements.", "The remaining notes are on the crystal's structure and ground state.", "r²SCAN puts the magnetic metals Cr, Fe and Co too low in energy beside many of their compounds, so one that has been made can seem unstable, most of all where that element is among its competing phases.", "r²SCAN can give a metal moments that are too large, or that the real one lacks, and can choose the wrong order."], "caution": "The crystal's structure or ground state is in some doubt; see the notes after the results.", "values": {"anisotropy_constant_MJ_per_m3": -0.75, "anisotropy_energy_meV_per_magnetic_atom": -0.27, "easy_plane_at_right_angles_to": "[1 −1 1]", "direction_is_clear_of_the_k_point_error": true, "orbital_moments_μB": {"spins along [1 −1 1]": {"Hf": 0.006, "Co": 0.063, "Cu": 0.002}, "spins along [110]": {"Hf": 0.004, "Co": 0.071, "Cu": 0.001}}}, "structure": {"cell": {"a": 6.116}, "sites": [["Hf", "4a", 0, 0, 0], ["Co", "4c", 0.25, 0.25, 0.25], ["Cu", "4d", 0.75, 0.75, 0.75], ["Al", "4b", 0.5, 0.5, 0.5]], "relaxed_in": "r²SCAN", "starting_structure": "a calculated one from the Open Quantum Materials Database"}, "ground_state": {"method": "r²SCAN", "program": "dft", "energy_above_hull_meV_per_atom": 57, "magnetic_order": "antiferromagnetic"}, "notes_on_the_results": {"notes": ["Spin–orbit coupling is added to the collinear state by second variation. In r²SCAN the spin moments within atomic spheres are Hf ±0.03, Co ±1.41 μB.", "The spins lie in the plane at right angles to [1 −1 1]. Along [1 −1 1] they cost 0.267 meV per magnetic atom more, so K = −0.75 MJ/m³. The order has less symmetry than the crystal, and this is for the domain whose spins are reversed by the shortest step along [101] and kept by that along [011].", "In meV per magnetic atom, the energy along [110] less that along [1 −1 1] is made of −0.262 from spin–orbit coupling in second variation with smearing, +0.002 from removing the smearing and −0.007 from the dipolar fields between the atoms (without a sample's shape). Half the change in each element's spin–orbit energy is Hf −0.151, Co −0.131, Cu +0.031, Al +0.000. That splits what two elements cause together equally between them, and would add up to the first part if second order were exact.", "Orbital moments are means over a site's atoms, projected on orthogonalised (Löwdin) atomic orbitals, in second variation, and positive where parallel to the atom's spin.", "The dipolar part is summed over the spin density of the run without spin–orbit coupling. It leaves out each atom's field on itself, taking an atom to be all the points that lie nearest to it. With touching spheres as the atoms, it would be −0.008 meV per magnetic atom, in place of −0.007.", "In its projected form, r²SCAN sees the spin density only along the direction that is being tested, so a tilt of the spins away from that direction has no exchange field.", "The finest k-mesh has 3,136 points. The directions' energies are summed on it by tetrahedra, which have no smearing but converge more slowly with the k-mesh. The density, the spin and orbital moments and the elements' shares have a Gaussian smearing of 0.1 eV. The PAW data and the cutoff, of 561 eV, are the defaults of the DFT code.", "The remaining notes are on the crystal's structure and ground state.", "In its magnetic order, a distortion strains the crystal by up to 0.3% and shifts atoms by up to 0.02 Å, which is averaged out in the structure that is given."]}, "run_times": {"this_property": ["r²SCAN single point (8 atoms, 392 k-points, spin-polarised): 18 s on 4 vCPUs (Intel Xeon).", "NumPy and SciPy, dipolar sum over the spin density: 3 s on 4 vCPUs (Intel Xeon).", "r²SCAN single point with force-theorem magnetic anisotropy, continued from the converged state, 2 runs (8 atoms, 392 k-points, spin-polarised): 63 s and 3.7 min (3,136-point k-mesh for the non-self-consistent bands) on 4 vCPUs (Intel Xeon).", "Together these used 20 vCPU-minutes."]}}